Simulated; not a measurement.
{"formula": "PbHSe", "space_group": "P2_1/c", "property": "refractive index and optical absorption", "method": {"name": "r²SCAN with spin–orbit coupling, by independent particles, with the shift that would give HSE06's gap without the coupling, and without excitons, local fields or phonons", "program": "dft", "known_error": "In our tests it missed 15 measured gaps of compounds of Tl, Pb or Bi by 0.4 eV on average, mostly too low, and eight refractive indices were 4% too high."}, "notes": ["Each transition is smeared by 0.1 eV, which limits how well an onset is placed.", "Local fields would lower the index and the absorption most for light polarised perpendicular to its layers. In our tests on four layered semiconductors, that index less the one within the layers was 0.2 to 0.6 too high, so a large birefringence may be half the real one, and a small one many times too small or of the wrong sign.", "The remaining notes are on the crystal's structure and ground state.", "Without spin–orbit coupling, the gap in r²SCAN+rVV10 of a compound of Pb, Bi or Po can be far wider than the real one, as it is in PbTe and Bi₂Te₃.", "With spin–orbit coupling a gap in r²SCAN+rVV10 is usually too narrow, so it needn't be nearer the real one than the gap without."], "structure": {"cell": {"a": 8.574, "b": 4.354, "c": 8.711, "beta": 90.17}, "sites": [["Pb", "4e", 0.1662, 0.2488, 0.3748], ["H", "4e", 0.4685, 0.5422, 0.5211], ["Se", "4e", 0.1598, 0.7495, 0.1251]], "relaxed_in": "r²SCAN+rVV10", "starting_structure": "a calculated one from the Alexandria database"}, "values": {"refractive_index_at_long_wavelengths": 3.31, "electronic_permittivity": 11.0, "refractive_index_at_589_nm": 4.29, "refractive_index_at_589_nm_by_polarisation": {"along a": 2.68, "along c": 4.68, "along b": 5.12}, "birefringence_at_long_wavelengths": 1.209, "birefringence_at_589_nm": 2.444, "abbe_number": null, "onset_of_direct_absorption_at_1_per_μm_eV": 1.34, "onset_above_band_gap_eV": 0.0, "onset_of_direct_absorption_at_10_per_μm_eV": 1.43, "direct_absorption_at_589_nm_per_μm": 16, "efficiency_of_an_ideal_solar_cell_0.5_μm_thick_by_direct_absorption_percent": 33.6}, "ground_state": {"method": "r²SCAN+rVV10", "program": "dft", "energy_above_hull_meV_per_atom": 85, "magnetic_order": "none"}, "notes_on_the_results": {"notes": ["Every transition is moved up by 0.20 eV, which without the coupling would make the least direct gap 1.82 eV, as in HSE06. The coupling narrows r²SCAN's least direct gap by 0.47 eV, to 1.15 eV, which the shift makes 1.34 eV. It narrows r²SCAN's band gap by 0.47 eV, and the same change turns the 1.82 eV in HSE06 into 1.34 eV.", "Some polarisation reaches 1 per μm at 1.34 eV, and at 1.78 eV all of them do, a spread of 0.44 eV. The first polarisation lies along b and the last along a, 90° apart.", "Up to 8 eV, the mean ε₂, smoothed by 0.1 eV, has peaks of 23 at 2.4 eV, 9.7 at 3.7 eV and 2.6 at 7.5 eV.", "Light of 589 nm lies above the direct gap, so the index there is the real part of a complex one, which we haven't tested and which can change fast with the wavelength. The mean index doesn't rise from 656 nm to 486, where it is 3.99 and 3.32, so it has no Abbe number.", "Sunlight (AM1.5G) offers 34.9 mA/cm² above the band gap of 1.34 eV, of which a film 500 nm thick on a mirror, with no reflection at its front, absorbs 34.9. With only the radiative loss of a perfect absorber with that gap, a film's efficiency would be 33.6%.", "Without the coupling, by the same functional and shift, absorption would reach 1 per μm at 1.82 eV, which is at its band gap of 1.82 eV; the spread between polarisations would be 0.38 eV; at 589 nm the absorption would be 7.7 per μm and the index 3.96; a film's efficiency would be 26.7%."]}, "run_times": {"this_property": ["r²SCAN single point, 2 runs (12 atoms): 15 s (36 k-points) and 25 s (108 k-points) on 4 vCPUs (Intel Xeon).", "r²SCAN single point with band energies, 2 runs (12 atoms, 36 k-points): 9 s (bands at 86 k-points) and 24 s (bands at 50 k-points) on 16 vCPUs (Intel Xeon).", "r²SCAN single point with band energies, 4 runs (12 atoms, 36 k-points): from 8 s (bands at 10 k-points) to 24 s (bands at 43 k-points) on 4 vCPUs, summing to 56 s.", "HSE06 single point with band energies (12 atoms, 36 k-points, bands at 8 k-points): 33 s on 16 vCPUs (Intel Xeon).", "r²SCAN+SOC single point with band energies (12 atoms, 36 k-points, with a search for the band edges over many further k-points): 16 s on 16 vCPUs (Intel Xeon).", "r²SCAN+SOC single point with independent-particle optics (12 atoms, 36 k-points, 972-point k-mesh for the optics, 242 bands): 8.8 min on 16 vCPUs (Intel Xeon).", "r²SCAN single point with independent-particle optics (12 atoms, 36 k-points, 972-point k-mesh for the optics, 121 bands): 55 s on 16 vCPUs (Intel Xeon).", "r²SCAN single point with independent-particle optics (12 atoms, 60 k-points, 30-point k-mesh for the optics, 121 bands, k·p interpolation between the k-points): 2.7 min on 4 vCPUs (Intel Xeon).", "Together these used 3.2 vCPU-hours."]}}